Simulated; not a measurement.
{"material": "amorphous Bi₇₀Al₃₀ oxide", "family": "optical oxide films and glasses", "design": {"base": "Bi", "second": "Al", "second_percent": 30, "third": null, "third_percent": 0, "fourth": null, "fourth_percent": 0}, "nominal_atomic_percent": {"Al": 12.0, "Bi": 28.0, "O": 60.0}, "method": "The learned potential PET-MAD-S 1.6 cooled 6 melts of about 100 atoms (starting temperature 3500 to 4200 K) at 78 to 93 K/ps, with its pressure corrected to DFT's, to 45% of their starting temperature, and then to 300 K in a few ps. r²SCAN+rVV10 then relaxed each glass's atoms and volume at 0 K. Springs kept the hot anions from pairing. So fast a quench leaves more disorder than a real glass has, and the composition may really crystallise or unmix. VASP then calculated the cells in r²SCAN+rVV10 at one k-point, without spin. A cell counts as relaxed if no force is over 0.15 eV/Å. A learned potential proposes how the ions follow a strain or a field, and directions in which it slides are pinned. That can leave one cell's modulus a fifth too high. The moduli are Voigt's averages, an upper bound. Neighbours are counted within 1.32 times the cation's usual distance to its three nearest anions, and their means are over the cations. The mean bond length averages each kind of bond's median. The formation energy is from the elements' crystals and molecules, whose runs had their own cutoff and k-meshes, with no correction. The electrons' responses are plain r²SCAN's. The spectrum is of independent electrons on a finer mesh, with the empty bands raised by HSE06's shift. Tauc's line is fitted where α is 30,000 to 200,000 per cm, and no gap is given where it ends well below the cells' lowest transitions. The index is at 633 nm, from ε∞ in a finite field, with that spectrum's dispersion.", "check_against_measurements": {"summary": "Against measurements on dense films and bulk glasses of oxides and oxynitrides, this method's mean error, and its root-mean-square error in a change, were: density 1% low and 5% (45 cases); Young's modulus 18% low and 21% (29 cases); index 1% high and 3% (34 cases); dielectric constant κ 3% low and 37% (76 cases); Tauc gap 13% low and 23% (31 cases, and 1 with no value). Over amorphous materials of all sorts, they were 1% high and 2% for 50 bond lengths, and 1% high and 13% for 53 coordination numbers. No formation energy or thermal conductivity was compared.", "properties": {"density": {"bar": "met", "least_change_taken_as_resolved": "12%"}, "Young's modulus": {"bar": "missed, with an error in a change of 21% (23% among films), against a bar of 11% and 64% for predicting no change", "least_change_taken_as_resolved": "26%"}, "refractive index": {"bar": "missed, with an error in a change of 4.1% among films, against a bar of 3.5% and 19% for predicting no change", "least_change_taken_as_resolved": "7%"}, "dielectric constant κ": {"bar": "missed, with an error in a change of 37% (45% among films), against a bar of 15% and 90% for predicting no change", "least_change_taken_as_resolved": "57%"}, "Tauc gap": {"bar": "missed, with an error in a change of 23%, against a bar of 9% and 39% for predicting no change", "least_change_taken_as_resolved": "26%"}, "mean bond length": {"bar": "missed, with an error in a change of 2.7% among films, against a bar of 2% and 22% for predicting no change", "least_change_taken_as_resolved": "4%"}, "mean coordination number": {"bar": "missed, with an error in a change of 13% (15% among films), against a bar of 10% and 69% for predicting no change", "least_change_taken_as_resolved": "17%"}}}, "density_g_per_cm3": {"mean": 7.247, "standard_error": 0.028, "cells": 6}, "youngs_modulus_gpa": {"mean": 50.504, "standard_error": 1.6, "cells": 6}, "mean_coordination": {"mean": 4.742, "standard_error": 0.044, "cells": 6}, "mean_bond_length_angstrom": {"mean": 2.146, "standard_error": 0.006, "cells": 6}, "formation_energy_ev_per_atom": {"mean": -1.855, "standard_error": 0.003, "cells": 6}, "reuss_lower_bound_on_youngs_modulus_gpa": 44.562, "neighbours": {"Al": {"O": {"number": 4.139, "median_distance_angstrom": 1.77}}, "Bi": {"O": {"number": 5.0, "median_distance_angstrom": 2.279}}, "O": {"Al": {"number": 0.828, "median_distance_angstrom": 1.77}, "Bi": {"number": 2.333, "median_distance_angstrom": 2.279}}}, "notes_on_the_results": {"remarks": ["Cell 1 gave no response to a field. Its Born charges missed their sum rule by over 0.1 e an atom, as a stalled run's can, and it is left out.", "Cell 2 gave no response to a field. The electrons didn't reach self-consistency.", "Cell 3 gave no response to a field. Its Born charges missed their sum rule by over 0.1 e an atom, as a stalled run's can, and it is left out.", "Cell 4 gave no response to a field. Its Born charges missed their sum rule by over 0.1 e an atom, as a stalled run's can, and it is left out.", "HSE06's highest filled and lowest empty levels at Γ, which may be a defect's, lie 3.47, 3.43, 3.42, 3.22 eV apart in the cells. It puts the six levels on each side of the gap 0.72 eV further apart, on average, than r²SCAN does."]}, "run_times": ["melt and quench on the learned potential PET-MAD-S 1.6 (with VASP's single points, to correct its pressure), 6 runs (100 atoms): 8,873 to 10,159 s each on 4 vCPUs (AMD EPYC).", "r²SCAN+rVV10 relaxation in VASP, 6 runs (100 atoms): 693 to 2,883 s each on 16 vCPUs (AMD EPYC).", "r²SCAN response to a field in VASP, 3 runs (100 atoms): 1,567 to 6,655 s each on 16 vCPUs (AMD EPYC, Intel Xeon).", "a step, with no result, 3 runs: 2,841 to 4,967 s each on 16 vCPUs (AMD EPYC).", "r²SCAN+rVV10 elastic constants in VASP, 6 runs (100 atoms): 782 to 1,727 s each on 16 vCPUs (AMD EPYC, Intel Xeon).", "HSE06 levels in VASP, 4 runs (100 atoms): 198 to 328 s each on 16 vCPUs (AMD EPYC).", "r²SCAN optical spectrum in VASP, 4 runs (100 atoms): 393 to 1,004 s each on 16 vCPUs (AMD EPYC, Intel Xeon).", "r²SCAN response to a field in VASP, with no result: 9,756 s on 16 vCPUs (AMD EPYC)."]}